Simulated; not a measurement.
{"formula": "NiSnF4", "space_group": "P-1", "property": "magnetic ordering temperature, exchange couplings and magnons", "method": {"name": "r²SCAN+U (U = 2.4 eV on Ni) fit to collinear orders' energies, with a classical Monte Carlo", "program": "The DFT code and UppASD 6.0.2", "known_error": "On oxides and fluorides with a U it was mostly too low, and came within a quarter of the measured ordering temperature for 7 of 9 in our first test but only 1 of 11 in a second, where it gave 0.1 to 2 times the measured one, and it was far too high for a ferromagnetic iodide."}, "notes": ["The couplings are from the energies of collinear orders, with the relaxed crystal held. 28 runs were made, in cells of up to 24 atoms. The k-meshes have 32 to 60 points.", "The magnons are from linear spin-wave theory without anisotropy.", "The Curie–Weiss temperature is much rougher than an ordering temperature, and can have the wrong sign where couplings compete.", "A coupling's neighbours are the number of such pairs that an atom of its first site has, on average.", "With the same couplings, quantum spins S would have mean-field and Curie–Weiss temperatures (S + 1)/S times as large as these classical ones.", "With a U the couplings and magnons may still be too strong. Classical spins order too low, which can hide that in the temperature.", "An element's sites are numbered as they come in the structure.", "The values leave out spin–orbit coupling.", "The remaining notes are on the crystal's structure and ground state.", "In our tests on five chlorides and bromides, the gap in r²SCAN with a U was up to 1.5 eV too narrow. We have tested no fluoride, whose gap may be several eV too narrow.", "r²SCAN+U can choose the wrong magnetic order, or give one to a crystal that really has none."], "values": {"neel_temperature_K": 27, "mean_field_temperature_K": 46, "curie_weiss_temperature_K": -47, "model_keeps_the_order": true, "magnon_bandwidth_meV": 12, "fastest_magnon_speed_km_per_s": 4.8, "slowest_magnon_speed_km_per_s": 2.2, "mean_spins_with_what_they_induce_μB": {"Ni1": 2.0, "Ni2": 2.0}, "chief_couplings": [{"pair": "Ni1–Ni2", "distance_Å": 3.68, "neighbours": 4, "spins": "opposed", "J_meV": -2.87}, {"pair": "Ni1–Ni1", "distance_Å": 5.42, "neighbours": 2, "spins": "parallel", "J_meV": -0.11}, {"pair": "Ni1–Ni1", "distance_Å": 6.61, "neighbours": 2, "spins": "opposed", "J_meV": -0.34}, {"pair": "Ni1–Ni1", "distance_Å": 7.23, "neighbours": 2, "spins": "opposed", "J_meV": -0.08}, {"pair": "Ni1–Ni1", "distance_Å": 7.35, "neighbours": 2, "spins": "parallel", "J_meV": 0.03}, {"pair": "Ni2–Ni2", "distance_Å": 5.42, "neighbours": 2, "spins": "parallel", "J_meV": -0.03}, {"pair": "Ni2–Ni2", "distance_Å": 6.84, "neighbours": 2, "spins": "opposed", "J_meV": -0.09}]}, "structure": {"cell": {"a": 4.989, "b": 5.419, "c": 6.609, "alpha": 73.2, "beta": 70.74, "gamma": 89.8}, "sites": [["Ni", "1a", 0, 0, 0], ["Ni", "1e", 0.5, 0.5, 0], ["Sn", "2i", 0.2326, 0.7323, 0.57], ["F", "2i", 0.0181, 0.9698, 0.3072], ["F", "2i", 0.1855, 0.4514, 0.3014], ["F", "2i", 0.2354, 0.3476, 0.8818], ["F", "2i", 0.3484, 0.8292, 0.8785]], "relaxed_in": "r²SCAN+U (U = 2.4 eV on Ni)", "starting_structure": "a calculated one from the Alexandria database"}, "ground_state": {"method": "r²SCAN+U", "program": "dft", "energy_above_hull_meV_per_atom": 20, "magnetic_order": "antiferromagnetic"}, "notes_on_the_results": {"notes": ["They are fitted to E = −Σ J e·e over pairs of unit vectors, so a positive J favours parallel spins. There are 16 couplings, out to 7.5 Å, which take in those of longer bonds. Of the couplings, 8 are too small to tell from none, and taken as none. The fit has no separate term for 2 bonds within that reach. The fit misses the energies by 0.01 meV per spin, where those energies span 12 meV per spin.", "All of one atom's couplings add up to: Ni1 +12.1, Ni2 +11.6 meV. In such a sum each counts as positive where it favours this order. In the model, parallel spins lie 12 meV per spin above this order, with the structure held.", "In the model this order is stable against every small turn, so no spiral, canting or other order lies lower."]}, "run_times": {"this_property": ["r²SCAN+U single point, 26 runs (24 atoms, spin-polarised): from 9 s (32 k-points) to 24 s (36 k-points) on 16 vCPUs (AMD EPYC), summing to 6.2 min.", "r²SCAN+U single point, 2 runs (12 atoms, 60 k-points, spin-polarised): 16 s each on 4 vCPUs (AMD EPYC).", "UppASD, classical Heisenberg Monte Carlo temperature scan with the model's ground state and spin waves (4 spins and 20 couplings per cell, supercells of some thousands of spins): 20 s on 16 vCPUs (Intel Xeon).", "Together these used 1.8 vCPU-hours."]}}